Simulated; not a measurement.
{"formula": "Ba2NdRuO6", "space_group": "Fm-3m", "property": "electronic permittivity and Born charges", "method": {"name": "HSE06 perturbation theory, with the ions held, on the structure from r²SCAN, in its magnetic order and averaged over that order's domains", "program": "our DFT code", "known_error": "In our tests of HSE06 on 15 magnetic insulators, beside four in which it gave no value or didn't finish, the electronic permittivity was typically 6% from the measured one, and no crystal's mean error was much over 10%, except in two compounds of Eu, whose values were 20 and 51% too high, but no tested crystal had 4f in the core or had a moment on a 4d or 5d metal."}, "notes": ["The indices and the reflectance, at normal incidence, hold well below the gap and above the vibrations, and the polarisability is by Clausius and Mossotti's relation.", "Tensors have x along a and y in the plane of a and b, and a Born tensor is that of the atom at its site's listed position, with a row for each direction of the field.", "The remaining notes are on the crystal's structure and ground state.", "Nd is calculated as trivalent, with its 4f electrons held in the core, so their moment and levels are left out. Its PAW file is pslibrary's, regenerated with an added f projector that was set by agreement with VASP.", "r²SCAN can choose the wrong magnetic order, or give one to a crystal that really has none."], "caution": "Some of these results are doubtful; see the notes after them.", "values": {"electronic_permittivity": 5.02, "refractive_index": 2.24, "principal_refractive_indices": [2.24, 2.24, 2.24], "birefringence": 0.0, "reflectance_below_the_gap": 0.147, "electronic_polarisability_Å3_per_formula_unit": 21.1, "electronic_permittivity_tensor": [[5.02, 0, 0], [0, 5.02, 0], [0, 0, 5.02]], "born_charges_e": [{"site": "Ba", "mean": 2.74}, {"site": "Nd", "mean": 5.48}, {"site": "Ru", "mean": 6.27}, {"site": "O", "mean": -2.87, "tensor": [[-5.06, 0, 0], [0, -1.77, 0], [0, 0, -1.77]]}]}, "structure": {"cell": {"a": 8.516}, "sites": [["Ba", "8c", 0.25, 0.25, 0.25], ["Nd", "4a", 0, 0, 0], ["Ru", "4b", 0.5, 0.5, 0.5], ["O", "24e", 0.2708, 0, 0]], "relaxed_in": "r²SCAN", "starting_structure": "a calculated one from the Materials Project"}, "ground_state": {"method": "r²SCAN", "program": "our DFT code", "energy_above_hull_meV_per_atom": 0, "magnetic_order_without_4f_moments": "antiferromagnetic"}, "notes_on_the_results": {"notes": ["Where the gap without exact exchange is narrow or closed, as it is here, HSE06's electronic permittivity can be far off.", "The structure's stability wasn't tested in HSE06. In r²SCAN a vibration at Γ is imaginary, at 79i cm⁻¹.", "The remaining notes are on the crystal's structure and ground state.", "Without a U, the gap in r²SCAN of a compound with moments on an open d shell can be several times too narrow.", "The ground state leaves out spin–orbit coupling, which is strong on Ru, and can change or remove the moments, and with them the order and any gap."]}, "run_times": {"this_property": ["Our DFT code, HSE06 single point (20 atoms, 36 k-points, spin-polarised): 5.5 min on 16 vCPUs (Intel Xeon).", "Our DFT code, HSE06 DFPT permittivity and Born charges with their ground state (20 atoms, 36 k-points, 144-point k-mesh for the field's response in a reduced basis, 2×2×2 k-mesh for the exact exchange in that response, spin-polarised): 75 min on 32 vCPUs (Intel Xeon).", "Together these used 42 vCPU-hours."]}}